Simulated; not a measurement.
{"series": "A molecule breaks one of a surface atom's bonds (the etchant: Cl₂; the proton's relay: none; the surface: amorphous SiO₂ with 4.1 OH per nm²; the site: 1; the bond: to *O (a back bond); the atom's bonds to the solid: 3)", "what_changes": "the atom's end groups", "about": "These values are gathered from the members' own records, and the series may have further members that aren't given here. A pair of members is compared in the methods that have both. The methods disagree on it if two put it in opposite orders, each by more than any stated margin, and it's otherwise too close to tell if one is within that margin. Signs are counted likewise. A percentage is null where the mean size is within the margin. Agreement between methods doesn't show that they're right.", "quantities": [{"quantity": "the barrier from the lowest earlier minimum on the surface to the saddle, in eV", "methods_and_checks": ["Plane-wave PAW DFT on slabs in VASP 6.6.1, with no zero-point terms. A learned potential proposed the structures, r²SCAN+rVV10 converged them, and any other method is a single point on those. Where 17 saddles from the same search were set against experiments, mostly for small molecules on silicon and metals, r²SCAN+rVV10's energy from the gas was off by 0.38 eV on average (70% of their mean size), and too low in 16. Against seven measured activation energies of eliminations from silanes, halodisilanes and germanes in the gas, r²SCAN+rVV10 with zero-point terms was off by 0.18 eV on average (8%), and missed our mark on the changes between like reactions (0.28 eV off, or about 100% of their mean size). On those molecules ωB97M-V (7%) and CCSD(T) (5%) met our marks. The highest step of one atom's removal didn't predict the measured activation energies of eight whole etches of Si and SiO₂, and missed our mark. Three of those, all by halogens or their atoms, had a stage for which no path to a stable product was found, and the other five were off by 0.8 eV on average (about 80%). These checks, and any counts of repeated searches, are from calculations in our DFT code, another code. The quickest 26 of 28 steps that were searched afresh in both codes had the same sort of outcome, though in one a search found only a part of the path. Their r²SCAN+rVV10 barriers and other energies differed by a mean 0.018 eV (under 2%), and by at most 0.05 eV but for two reaction energies (0.13 and 0.28 eV), whose searches probably found different products. The other 2 weren't compared. RPBE has no dispersion term, so can put a state that dispersion binds, as it does a large adsorbed molecule, far too high. The methods' agreement is therefore also counted without it. A value “on a cluster” is a hybrid's on the slab, corrected to the named method on a cluster that is cut from it, and so isn't independent of that hybrid's."], "members": [{"member": "Cl", "note": "Its own record lists a doubt.", "r²SCAN+rVV10": 2.96, "CCSD(T) on a cluster": 3.56, "HSE06-D3(BJ)": 3.19, "rev-vdW-DF2": 2.72, "RPBE": 2.73, "ωB97M-V on a cluster": 3.53}, {"member": "F", "note": "Its own record lists a doubt. It counts from a form of the surface 0.25 eV below the prepared one.", "r²SCAN+rVV10": 3.23, "CCSD(T) on a cluster": 3.85, "HSE06-D3(BJ)": 3.49, "rev-vdW-DF2": 2.99, "RPBE": 2.96, "ωB97M-V on a cluster": 3.83}], "agreement": {"margin": 0.03, "all methods but CCSD(T) on a cluster and RPBE and ωB97M-V on a cluster": {"on_each_member's_sign": {"agree": 2, "disagree": 0}, "on_each_pair's_order": {"agree": 1, "disagree": 0}}, "all methods": {"on_each_member's_sign": {"agree": 2, "disagree": 0}, "on_each_pair's_order": {"agree": 1, "disagree": 0}}, "HSE06-D3(BJ) against r²SCAN+rVV10": {"on_each_member's_sign": {"agree": 2, "disagree": 0}, "on_each_pair's_order": {"agree": 1, "disagree": 0}, "mean_difference": 0.245, "mean_absolute_difference_as_percent_of_the_mean_size": 7.9, "mean_absolute_difference_in_changes_between_members_as_percent_of_their_mean_size": 11.1}, "rev-vdW-DF2 against r²SCAN+rVV10": {"on_each_member's_sign": {"agree": 2, "disagree": 0}, "on_each_pair's_order": {"agree": 1, "disagree": 0}, "mean_difference": -0.24, "mean_absolute_difference_as_percent_of_the_mean_size": 7.8, "mean_absolute_difference_in_changes_between_members_as_percent_of_their_mean_size": 0.0}, "CCSD(T) on a cluster against r²SCAN+rVV10": {"on_each_member's_sign": {"agree": 2, "disagree": 0}, "on_each_pair's_order": {"agree": 1, "disagree": 0}, "mean_difference": 0.61, "mean_absolute_difference_as_percent_of_the_mean_size": 19.7, "mean_absolute_difference_in_changes_between_members_as_percent_of_their_mean_size": 7.4}, "RPBE against r²SCAN+rVV10": {"on_each_member's_sign": {"agree": 2, "disagree": 0}, "on_each_pair's_order": {"agree": 1, "disagree": 0}, "mean_difference": -0.25, "mean_absolute_difference_as_percent_of_the_mean_size": 8.1, "mean_absolute_difference_in_changes_between_members_as_percent_of_their_mean_size": 14.8}, "ωB97M-V on a cluster against r²SCAN+rVV10": {"on_each_member's_sign": {"agree": 2, "disagree": 0}, "on_each_pair's_order": {"agree": 1, "disagree": 0}, "mean_difference": 0.585, "mean_absolute_difference_as_percent_of_the_mean_size": 18.9, "mean_absolute_difference_in_changes_between_members_as_percent_of_their_mean_size": 11.1}}}, {"quantity": "the largest rise on the whole way from the reactants to the products, any desorption included, in eV", "methods_and_checks": ["Plane-wave PAW DFT on slabs in VASP 6.6.1, with no zero-point terms. A learned potential proposed the structures, r²SCAN+rVV10 converged them, and any other method is a single point on those. Where 17 saddles from the same search were set against experiments, mostly for small molecules on silicon and metals, r²SCAN+rVV10's energy from the gas was off by 0.38 eV on average (70% of their mean size), and too low in 16. Against seven measured activation energies of eliminations from silanes, halodisilanes and germanes in the gas, r²SCAN+rVV10 with zero-point terms was off by 0.18 eV on average (8%), and missed our mark on the changes between like reactions (0.28 eV off, or about 100% of their mean size). On those molecules ωB97M-V (7%) and CCSD(T) (5%) met our marks. The highest step of one atom's removal didn't predict the measured activation energies of eight whole etches of Si and SiO₂, and missed our mark. Three of those, all by halogens or their atoms, had a stage for which no path to a stable product was found, and the other five were off by 0.8 eV on average (about 80%). These checks, and any counts of repeated searches, are from calculations in our DFT code, another code. The quickest 26 of 28 steps that were searched afresh in both codes had the same sort of outcome, though in one a search found only a part of the path. Their r²SCAN+rVV10 barriers and other energies differed by a mean 0.018 eV (under 2%), and by at most 0.05 eV but for two reaction energies (0.13 and 0.28 eV), whose searches probably found different products. The other 2 weren't compared. RPBE has no dispersion term, so can put a state that dispersion binds, as it does a large adsorbed molecule, far too high. The methods' agreement is therefore also counted without it. A value “on a cluster” is a hybrid's on the slab, corrected to the named method on a cluster that is cut from it, and so isn't independent of that hybrid's."], "members": [{"member": "Cl", "note": "Its own record lists a doubt.", "r²SCAN+rVV10": 2.96, "CCSD(T) on a cluster": 3.56, "HSE06-D3(BJ)": 3.19, "rev-vdW-DF2": 2.72, "RPBE": 2.79, "ωB97M-V on a cluster": 3.53}, {"member": "F", "note": "Its own record lists a doubt. It counts from a form of the surface 0.25 eV below the prepared one.", "r²SCAN+rVV10": 3.23, "CCSD(T) on a cluster": 3.85, "HSE06-D3(BJ)": 3.49, "rev-vdW-DF2": 2.99, "RPBE": 3.13, "ωB97M-V on a cluster": 3.83}], "agreement": {"margin": 0.03, "all methods but CCSD(T) on a cluster and RPBE and ωB97M-V on a cluster": {"on_each_member's_sign": {"agree": 2, "disagree": 0}, "on_each_pair's_order": {"agree": 1, "disagree": 0}}, "all methods": {"on_each_member's_sign": {"agree": 2, "disagree": 0}, "on_each_pair's_order": {"agree": 1, "disagree": 0}}, "HSE06-D3(BJ) against r²SCAN+rVV10": {"on_each_member's_sign": {"agree": 2, "disagree": 0}, "on_each_pair's_order": {"agree": 1, "disagree": 0}, "mean_difference": 0.245, "mean_absolute_difference_as_percent_of_the_mean_size": 7.9, "mean_absolute_difference_in_changes_between_members_as_percent_of_their_mean_size": 11.1}, "rev-vdW-DF2 against r²SCAN+rVV10": {"on_each_member's_sign": {"agree": 2, "disagree": 0}, "on_each_pair's_order": {"agree": 1, "disagree": 0}, "mean_difference": -0.24, "mean_absolute_difference_as_percent_of_the_mean_size": 7.8, "mean_absolute_difference_in_changes_between_members_as_percent_of_their_mean_size": 0.0}, "CCSD(T) on a cluster against r²SCAN+rVV10": {"on_each_member's_sign": {"agree": 2, "disagree": 0}, "on_each_pair's_order": {"agree": 1, "disagree": 0}, "mean_difference": 0.61, "mean_absolute_difference_as_percent_of_the_mean_size": 19.7, "mean_absolute_difference_in_changes_between_members_as_percent_of_their_mean_size": 7.4}, "RPBE against r²SCAN+rVV10": {"on_each_member's_sign": {"agree": 2, "disagree": 0}, "on_each_pair's_order": {"agree": 1, "disagree": 0}, "mean_difference": -0.135, "mean_absolute_difference_as_percent_of_the_mean_size": 4.4, "mean_absolute_difference_in_changes_between_members_as_percent_of_their_mean_size": 25.9}, "ωB97M-V on a cluster against r²SCAN+rVV10": {"on_each_member's_sign": {"agree": 2, "disagree": 0}, "on_each_pair's_order": {"agree": 1, "disagree": 0}, "mean_difference": 0.585, "mean_absolute_difference_as_percent_of_the_mean_size": 18.9, "mean_absolute_difference_in_changes_between_members_as_percent_of_their_mean_size": 11.1}}}, {"quantity": "the saddle's energy from the gas, in eV", "methods_and_checks": ["Plane-wave PAW DFT on slabs in VASP 6.6.1, with no zero-point terms. A learned potential proposed the structures, r²SCAN+rVV10 converged them, and any other method is a single point on those. Where 17 saddles from the same search were set against experiments, mostly for small molecules on silicon and metals, r²SCAN+rVV10's energy from the gas was off by 0.38 eV on average (70% of their mean size), and too low in 16. Against seven measured activation energies of eliminations from silanes, halodisilanes and germanes in the gas, r²SCAN+rVV10 with zero-point terms was off by 0.18 eV on average (8%), and missed our mark on the changes between like reactions (0.28 eV off, or about 100% of their mean size). On those molecules ωB97M-V (7%) and CCSD(T) (5%) met our marks. The highest step of one atom's removal didn't predict the measured activation energies of eight whole etches of Si and SiO₂, and missed our mark. Three of those, all by halogens or their atoms, had a stage for which no path to a stable product was found, and the other five were off by 0.8 eV on average (about 80%). These checks, and any counts of repeated searches, are from calculations in our DFT code, another code. The quickest 26 of 28 steps that were searched afresh in both codes had the same sort of outcome, though in one a search found only a part of the path. Their r²SCAN+rVV10 barriers and other energies differed by a mean 0.018 eV (under 2%), and by at most 0.05 eV but for two reaction energies (0.13 and 0.28 eV), whose searches probably found different products. The other 2 weren't compared. RPBE has no dispersion term, so can put a state that dispersion binds, as it does a large adsorbed molecule, far too high. The methods' agreement is therefore also counted without it. A value “on a cluster” is a hybrid's on the slab, corrected to the named method on a cluster that is cut from it, and so isn't independent of that hybrid's."]}, {"quantity": "the adsorption energy, in eV", "methods_and_checks": ["Plane-wave PAW DFT on slabs in VASP 6.6.1, with no zero-point terms. A learned potential proposed the structures, r²SCAN+rVV10 converged them, and any other method is a single point on those. Where 17 saddles from the same search were set against experiments, mostly for small molecules on silicon and metals, r²SCAN+rVV10's energy from the gas was off by 0.38 eV on average (70% of their mean size), and too low in 16. Against seven measured activation energies of eliminations from silanes, halodisilanes and germanes in the gas, r²SCAN+rVV10 with zero-point terms was off by 0.18 eV on average (8%), and missed our mark on the changes between like reactions (0.28 eV off, or about 100% of their mean size). On those molecules ωB97M-V (7%) and CCSD(T) (5%) met our marks. The highest step of one atom's removal didn't predict the measured activation energies of eight whole etches of Si and SiO₂, and missed our mark. Three of those, all by halogens or their atoms, had a stage for which no path to a stable product was found, and the other five were off by 0.8 eV on average (about 80%). These checks, and any counts of repeated searches, are from calculations in our DFT code, another code. The quickest 26 of 28 steps that were searched afresh in both codes had the same sort of outcome, though in one a search found only a part of the path. Their r²SCAN+rVV10 barriers and other energies differed by a mean 0.018 eV (under 2%), and by at most 0.05 eV but for two reaction energies (0.13 and 0.28 eV), whose searches probably found different products. The other 2 weren't compared. RPBE has no dispersion term, so can put a state that dispersion binds, as it does a large adsorbed molecule, far too high. The methods' agreement is therefore also counted without it. A value “on a cluster” is a hybrid's on the slab, corrected to the named method on a cluster that is cut from it, and so isn't independent of that hybrid's."]}, {"quantity": "the reaction energy, in eV", "methods_and_checks": ["Plane-wave PAW DFT on slabs in VASP 6.6.1, with no zero-point terms. A learned potential proposed the structures, r²SCAN+rVV10 converged them, and any other method is a single point on those. Where 17 saddles from the same search were set against experiments, mostly for small molecules on silicon and metals, r²SCAN+rVV10's energy from the gas was off by 0.38 eV on average (70% of their mean size), and too low in 16. Against seven measured activation energies of eliminations from silanes, halodisilanes and germanes in the gas, r²SCAN+rVV10 with zero-point terms was off by 0.18 eV on average (8%), and missed our mark on the changes between like reactions (0.28 eV off, or about 100% of their mean size). On those molecules ωB97M-V (7%) and CCSD(T) (5%) met our marks. The highest step of one atom's removal didn't predict the measured activation energies of eight whole etches of Si and SiO₂, and missed our mark. Three of those, all by halogens or their atoms, had a stage for which no path to a stable product was found, and the other five were off by 0.8 eV on average (about 80%). These checks, and any counts of repeated searches, are from calculations in our DFT code, another code. The quickest 26 of 28 steps that were searched afresh in both codes had the same sort of outcome, though in one a search found only a part of the path. Their r²SCAN+rVV10 barriers and other energies differed by a mean 0.018 eV (under 2%), and by at most 0.05 eV but for two reaction energies (0.13 and 0.28 eV), whose searches probably found different products. The other 2 weren't compared. RPBE has no dispersion term, so can put a state that dispersion binds, as it does a large adsorbed molecule, far too high. The methods' agreement is therefore also counted without it. A value “on a cluster” is a hybrid's on the slab, corrected to the named method on a cluster that is cut from it, and so isn't independent of that hybrid's."], "members": [{"member": "Cl", "note": "Its own record lists a doubt. It's to the lowest product found. The path's own is +0.35 eV in r²SCAN+rVV10, from a higher form of the surface. This value counts from a form of the surface 0.08 eV below the prepared one in r²SCAN+rVV10. ", "r²SCAN+rVV10": -0.12, "HSE06-D3(BJ)": -0.11, "rev-vdW-DF2": -0.11, "RPBE": 0.2}, {"member": "F", "note": "Its own record lists a doubt. It counts from a form of the surface 0.25 eV below the prepared one. It's to the lowest product found, which is at another bond or site than the path. The path's own is +0.62 eV in r²SCAN+rVV10. ", "r²SCAN+rVV10": 0.02, "HSE06-D3(BJ)": -0.03, "rev-vdW-DF2": 0.01, "RPBE": 0.39}], "agreement": {"margin": 0.03, "all methods but RPBE": {"on_each_member's_sign": {"agree": 1, "disagree": 0, "too_close_to_tell": 1}, "on_each_pair's_order": {"agree": 1, "disagree": 0}}, "all methods": {"on_each_member's_sign": {"agree": 0, "disagree": 1, "too_close_to_tell": 1}, "on_each_pair's_order": {"agree": 1, "disagree": 0}}, "HSE06-D3(BJ) against r²SCAN+rVV10": {"on_each_member's_sign": {"agree": 1, "disagree": 0, "too_close_to_tell": 1}, "on_each_pair's_order": {"agree": 1, "disagree": 0}, "mean_difference": -0.02, "mean_absolute_difference_as_percent_of_the_mean_size": 42.9, "mean_absolute_difference_in_changes_between_members_as_percent_of_their_mean_size": 42.9}, "rev-vdW-DF2 against r²SCAN+rVV10": {"on_each_member's_sign": {"agree": 1, "disagree": 0, "too_close_to_tell": 1}, "on_each_pair's_order": {"agree": 1, "disagree": 0}, "mean_difference": 0.0, "mean_absolute_difference_as_percent_of_the_mean_size": 14.3, "mean_absolute_difference_in_changes_between_members_as_percent_of_their_mean_size": 14.3}, "RPBE against r²SCAN+rVV10": {"on_each_member's_sign": {"agree": 0, "disagree": 1, "too_close_to_tell": 1}, "on_each_pair's_order": {"agree": 1, "disagree": 0}, "mean_difference": 0.345, "mean_absolute_difference_as_percent_of_the_mean_size": 492.9, "mean_absolute_difference_in_changes_between_members_as_percent_of_their_mean_size": 35.7}}}]}